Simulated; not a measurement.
{"formula": "C18H36La2O18S6", "space_group": "P-1", "property": "surface energy and band edges", "of": {"face": "(1 -1 1)", "termination": "HO (out of CH3O2S), with 2 H at 0.80 Å, C at 0.92 Å, CH at 1.02 Å, O at 1.75 Å, HOS at 1.90 Å, CO at 2.09 Å, CH2OS (out of CH3O2S) at 2.36 Å and H at 2.66 Å beneath it as cut"}, "method": {"name": "r²SCAN+rVV10 on a slab, with HSE06 for the band edges that are marked so", "program": "dft", "known_error": "In our tests on ten faces, ionisation energies were on average 0.4 eV off in HSE06 and 0.8 in r²SCAN, and up to 1.1 and 1.7 too low (MgO), and seven faces' affinities 0.3 and 0.4 eV off on average, and up to 0.9 and 1.2; the surface energy is untested."}, "notes": ["The cut isn't flat, but goes round some atoms.", "The cut breaks 3.2 La–O (2.47 to 2.53 Å) bonds per nm², besides 3.2 H···O (1.75 to 1.77 Å) hydrogen bonds, for the two new faces together.", "The slab is bare and stoichiometric. A learned potential (PET-OMat) chose its cut and starting positions, from which r²SCAN+rVV10 relaxed it, with its middle held. A reconstruction may have been missed.", "The remaining notes are on the crystal's structure and ground state.", "The gap in r²SCAN+rVV10 is typically 20 to 30% too narrow, by our tests."], "caution": "The crystal's structure or ground state is in some doubt; see the notes after the results.", "values": {"surface_energy_J_per_m2": 0.33, "ionisation_energy_eV": 5.82, "electron_affinity_eV": 1.83, "ionisation_energy_hse06_eV": 6.37, "electron_affinity_hse06_eV": 1.23, "gap_at_face_eV": 3.99, "tensile_surface_stress_averaged_over_directions_N_per_m": 0.3, "outer_atoms_move_out_from_slab_middle_A": {"H": 0.03, "O": -0.59}}, "structure": {"cell": {"a": 8.07, "b": 8.529, "c": 13.413, "alpha": 103.35, "beta": 94.94, "gamma": 116.42}, "sites": [["La", "2i", 0.0405, 0.2734, 0.4967], ["H", "2i", -0.013, 0.3323, 0.9765], ["H", "2i", 0.0157, 0.265, 0.7941], ["H", "2i", 0.0521, 0.2427, 0.0707], ["H", "2i", 0.1793, 0.7022, 0.8287], ["H", "2i", 0.2055, 0.3735, 0.2278], ["H", "2i", 0.2439, 0.2894, 0.7928], ["H", "2i", 0.3217, 0.5468, 0.9878], ["H", "2i", 0.286, 0.8815, 0.7722], ["H", "2i", 0.2897, 0.9092, 0.0049], ["H", "2i", 0.2894, 0.902, 0.3334], ["H", "2i", 0.3385, 0.0908, 0.5654], ["H", "2i", 0.3565, 0.1783, 0.4342], ["H", "2i", 0.3709, 0.045, 0.2686], ["H", "2i", 0.3987, 0.4408, 0.0662], ["H", "2i", 0.4123, 0.9686, 0.6086], ["H", "2i", 0.4438, 0.5396, 0.2777], ["H", "2i", 0.4779, 0.3608, 0.5259], ["H", "2i", 0.469, 0.8865, 0.0771], ["C", "2i", 0.0229, 0.0335, 0.6946], ["C", "2i", 0.099, 0.1929, 0.7942], ["C", "2i", 0.0951, 0.3009, 0.0069], ["C", "2i", 0.2447, 0.5859, 0.3583], ["C", "2i", 0.2345, 0.6154, 0.6812], ["C", "2i", 0.2862, 0.4735, 0.0464], ["C", "2i", 0.3008, 0.5219, 0.2583], ["C", "2i", 0.2886, 0.7608, 0.785], ["C", "2i", 0.4406, 0.9763, 0.0404], ["O", "2i", 0.0211, 0.1248, 0.3016], ["O", "2i", 0.0086, 0.067, 0.6073], ["O", "2i", 0.1236, 0.612, 0.6066], ["O", "2i", 0.1742, 0.6923, 0.3656], ["O", "2i", 0.2729, 0.5219, 0.4303], ["O", "2i", 0.2898, 0.498, 0.6714], ["O", "2i", 0.2995, 0.9766, 0.5837], ["O", "2i", 0.351, 0.254, 0.5008], ["O", "2i", 0.3797, 0.0293, 0.3386], ["S", "2i", 0.0893, 0.112, 0.9083], ["S", "2i", 0.2847, 0.6342, 0.1617], ["S", "2i", 0.4793, 0.1777, 0.143]], "relaxed_in": "r²SCAN+rVV10", "starting_structure": "a measured one from the Crystallography Open Database", "slab": {"atoms": 240, "thickness_A": 19.1, "surface_cell": {"a": 8.75, "b": 14.14, "gamma": 87.1}}}, "ground_state": {"method": "r²SCAN+rVV10", "program": "dft", "energy_above_hull_meV_per_atom": 95, "magnetic_order": "none"}, "notes_on_the_results": {"notes": ["The remaining notes are on the crystal's structure and ground state.", "The crystal's relaxation moved far from the starting structure."]}, "run_times": {"this_property": ["The learned potential PET-OMat, first guess at the structure, which DFT may not use (80 atoms): 28 s on 4 vCPUs (Intel Xeon).", "The learned potential PET-OMat, screening and relaxations of candidate slabs, 6 runs: from 10 s (at most 128 atoms) to 40 min (at most 200 atoms, 11 faces) on 16 vCPUs (AMD EPYC), summing to 68 min.", "r²SCAN+rVV10 relaxation in a fixed cell, 8 runs (4 k-points, cell with vacuum): from 82 s (160 atoms, 12 steps) to 6.1 min (240 atoms, 24 steps) on 16 vCPUs, summing to 27 min.", "r²SCAN+rVV10 single point, 14 runs: from 11 s (80 atoms, 24 k-points) to 94 s (240 atoms, 6 k-points, cell with vacuum) on 16 vCPUs, summing to 9.8 min.", "r²SCAN+rVV10 single point with band energies, 6 runs: from 7 s (80 atoms, 12 k-points, bands at 1 k-point) to 5.5 min (240 atoms, 6 k-points, bands at 17 k-points, cell with vacuum) on 16 vCPUs, summing to 15 min.", "HSE06 single point with band energies (80 atoms, 12 k-points, bands at 1 k-point): 36 s on 32 vCPUs (AMD EPYC).", "HSE06 single point, 3 runs (160 atoms, 2 k-points, cell with vacuum): 81 to 98 s each on 16 vCPUs, summing to 4.5 min.", "Together these used 34 vCPU-hours.", "These runs were for 4 cuts of its faces together."]}}